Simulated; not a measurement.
{"formula": "Sr4GeS5", "space_group": "I4", "property": "dielectric response", "method": {"name": "r²SCAN perturbation theory for the field, and r²SCAN+rVV10 finite displacements for the vibrations, at 0 K", "program": "dft", "known_error": "In our tests against measurements, in r²SCAN, electronic permittivities of main-group and closed-shell compounds were typically 4% too high (65 crystals)."}, "notes": ["The indices and the reflectance, at normal incidence, hold well below the gap and above the vibrations, and the polarisability is by Clausius and Mossotti's relation. A single permittivity is a mean over directions, and the single index and the reflectance follow from the mean electronic permittivity. The principal indices are listed lowest first, and the birefringence is their spread.", "Tensors have x along a and y in the plane of a and b, and a Born tensor is that of the atom at its site's listed position, with a row for each direction of the field. An element's sites are numbered in the structure's order.", "The listed frequencies are harmonic, at Γ and transverse, with each degenerate set given once, and a negative one is imaginary. Stability away from Γ wasn't calculated.", "The remaining notes are on the crystal's structure and ground state.", "The gap in r²SCAN+rVV10 is typically 20 to 30% too narrow, by our tests."], "values": {"static_permittivity": null, "electronic_permittivity": 5.18, "ionic_permittivity": null, "refractive_index": 2.28, "principal_refractive_indices": [2.214, 2.308, 2.308], "birefringence": 0.094, "reflectance_below_the_gap": 0.152, "electronic_polarisability_Å3_per_formula_unit": 36.5, "static_permittivity_tensor": null, "electronic_permittivity_tensor": [[5.33, 0, 0], [0, 5.33, 0], [0, 0, 4.9]], "born_charges_e": [{"site": "Sr", "mean": 2.39, "tensor": [[2.58, 0.08, -0.03], [0.07, 2.16, -0.06], [-0.09, -0.3, 2.41]]}, {"site": "Ge", "mean": 3.03, "tensor": [[3.47, -0.03, 0], [0.03, 3.47, 0], [0, 0, 2.14]]}, {"site": "S1", "mean": -2.25, "tensor": [[-1.87, 0.06, 0], [-0.06, -1.87, 0], [0, 0, -3.01]]}, {"site": "S2", "mean": -2.58, "tensor": [[-2.43, -0.28, -0.03], [-0.25, -3.12, -0.05], [-0.08, -0.23, -2.2]]}], "infrared_active_frequencies_cm-1": [-36, 94, 101, 113, 133, 140, 147, 188, 208, 213, 224, 225, 239, 273], "permittivity_that_each_adds": null, "other_optical_frequencies_cm-1": [100, 115, 141, 175, 220, 243], "highest_polar_longitudinal_frequency_cm-1": 319}, "structure": {"cell": {"a": 9.37, "c": 5.976}, "sites": [["Sr", "8c", 0.1006, 0.2996, 0], ["Ge", "2a", 0, 0, 0.4682], ["S", "2a", 0, 0, 0.0734], ["S", "8c", 0.0974, 0.2937, 0.4987]], "relaxed_in": "r²SCAN+rVV10", "starting_structure": "a calculated one from the Alexandria database"}, "ground_state": {"method": "r²SCAN+rVV10", "program": "dft", "energy_above_hull_meV_per_atom": 69, "magnetic_order": "none"}, "notes_on_the_results": {"notes": ["The static permittivity is too unsure to count as a result. A vibration at Γ is imaginary, at 36i cm⁻¹, so in r²SCAN+rVV10 the crystal would distort, unless zero-point motion or heat holds it. The ions' response holds only at a minimum. From the electrons and the real vibrations alone, the static permittivity would be 12.1 in the plane of a and b and 10.6 along c, with a mean of 11.6. That leaves out a polar vibration that came out imaginary or at zero, so a real crystal's value may be far higher for a field along that vibration's dipole.", "The lowest optical vibration's kinetic energy is 66% Ge and 26% S, and the highest one's 69% S and 30% Ge.", "By site, the lowest vibration's kinetic energy is 66% Ge and 26% S2."]}, "run_times": {"this_property": ["r²SCAN+rVV10 finite-difference Γ-point phonons with their ground state (10 atoms, 81 k-points): 62 s on 16 vCPUs (Intel Xeon).", "r²SCAN DFPT permittivity and Born charges with their ground state (10 atoms, 81 k-points, further k-points of its own for the field's response): 35 s on 16 vCPUs (AMD EPYC).", "Together these used 26 vCPU-minutes."]}}